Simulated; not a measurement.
{"fragment": "cyclo[CH2CH2CH2CH2CH2CH2CHCH]", "formula": "C8H14", "face": "Ru(0001)", "about": "Part of a network of reactions for the thermal atomic layer deposition of Ru on itself. The slab was cut from the crystal at rev-vdW-DF2's lattice (a = 2.711, c = 4.276 Å), and is 6.4 Å thick, with its lowest 50% of atoms held. In rev-vdW-DF2's tests of this slab with Cl, CO and an adatom, a finer k-mesh than the energies' moved an energy of adsorption by up to 0.01 eV (0.5%), a wider cell (where the site was the same) by 0.01 eV (0.6%), and more held layers by 0.07 eV (3.3%), where the percentages are of those energies' mean size.", "method": "Plane-wave PAW DFT. rev-vdW-DF2 made the structures and vibrations, from starts that learned potentials proposed, and r²SCAN+rVV10, optB88-vdW and RPBE are single points on those structures. optB88-vdW is close kin to rev-vdW-DF2, so their agreement shows little, and RPBE has no dispersion, so it binds large fragments too weakly. A star marks what is adsorbed. Each fragment is alone in its cell on a clean face, where a film that grows is crowded and rough. Energies are electronic, with no zero-point energy unless they say so. The slab is Ru64, with its lowest 32 atoms held, in a cell of 1.02 nm² by 25 Å, with a dipole correction. Its k-mesh is 2×2 shifted for structures and 3×3 shifted for energies, which are extrapolated from a Gaussian smearing of 0.2 eV. Each energy had a search for lower electronic states. rev-vdW-DF2's also tested for a magnet, and the other methods have spin only where it found one. Free molecules and solids were relaxed in rev-vdW-DF2 too, in cells and meshes of their own, and each method has one cutoff for them and the slab. Atoms count as bonded within 1.22 times the sum of their covalent radii plus 0.1 Å, and hollows of different stacking aren't told apart. Wavenumbers are with the slab held still, so by the reduced mass the stretch of a bond to one of its atoms is too low, by up to about half where that atom is much the lighter.", "search": "The learned potential PET-MAD relaxed 112 starts, which were made by docking it at random sites. It then tried 96 changes to the lowest. Another learned potential relaxed 144 more starts. DFT relaxed 5 of the proposed structures.", "known_errors": ["Against 9 binding energies of H, O and small molecules on Ru, Rh and Ir, derived from measurements, the mean absolute error was 0.33 eV (29% of the mean size) in rev-vdW-DF2, 0.49 (43%) in r²SCAN+rVV10, 0.33 (29%) in optB88-vdW and 0.29 (25%) in RPBE. In rev-vdW-DF2, all of them were too strong. RPBE's error is mostly that of NH₃ and two alkanes, which it binds too weakly or not at all. In rev-vdW-DF2, 7 differences between them of over 0.2 eV (0.61 on average) were 25% off, and 100% had the right sign. So rev-vdW-DF2 missed our pass mark (0.2 eV and 25%, with differences under 50% off and 85% right in sign). Trends between faces are barely tested. No measured case had a halogen, a precursor or a large ligand, or was on Mo or a compound.", "A random 75 early fragments were searched again, about three times as hard and from another seed. In rev-vdW-DF2 that found a state over 0.1 eV lower (3% of a mean formation energy) in 6 of them, by at most 0.8 eV. The larger ones among them had had about 50 to 65 starts on PET-MAD, where later ones have 112."], "adsorption_energy_eV": {"reaction": "cyclo[CH2CH2CH2CH2CH2CH2CHCH](g) → cyclo[CH2CH2CH2CH2CH2CH2CHCH]*", "rev-vdW-DF2": -1.89, "r²SCAN+rVV10": -2.25, "optB88-vdW": -1.77, "RPBE": -0.31, "range": "1.94 eV, 125% of their mean size (0.48 eV without RPBE)", "signs": "agree"}, "formation_energy_eV": {"reaction": "8 CH4(g) → cyclo[CH2CH2CH2CH2CH2CH2CHCH]* + 9 H2(g)", "rev-vdW-DF2": 4.97, "r²SCAN+rVV10": 5.48, "optB88-vdW": 5.05, "RPBE": 7.76, "range": "2.79 eV, 48% of their mean size (0.51 eV without RPBE)", "signs": "agree"}, "desorption": {"about": "Whole, by detailed balance with an ideal gas, assuming that every collision sticks with no barrier, on 15 sites a nm². It may react sooner. The adsorbate's atoms vibrate harmonically on a rigid slab, with imaginary modes and those under 50 cm⁻¹ raised to that, which understates the entropy of what is loosely bound.", "°C": [200, 300, 400], "rev-vdW-DF2_zero_point_change_on_adsorbing_eV": -0.07, "free_energy_of_adsorption_at_10_Pa_eV": {"rev-vdW-DF2": [-0.57, -0.28, 0.01], "r²SCAN+rVV10": [-0.93, -0.64, -0.36], "optB88-vdW": [-0.45, -0.16, 0.12]}, "log10_rate_constant_per_s": {"rev-vdW-DF2": [-2.1, 1.4, 3.9], "r²SCAN+rVV10": [-6.0, -1.8, 1.1], "optB88-vdW": [-0.9, 2.4, 4.7], "range": [5.1, 4.2, 3.6]}, "unbound_at_this_structure_or_too_weakly_bound_for_a_rate_in": ["RPBE"]}, "in_rev-vdW-DF2": {"bonded": "C to 2 Ru (×2); H to 1 Ru (×2)", "bonds_to_the_slab_Å": {"C1–Ru(s)": [2.18, 2.38], "H2–Ru(s)": [1.9], "C3–Ru(s)": [2.18, 2.41], "H4–Ru(s)": [1.93]}, "own_bonds_Å": {"C1–H2": 1.17, "C1–C3": 1.45, "C3–H4": 1.16, "C3–C5": 1.52, "C5–C8": 1.54, "C8–C11": 1.54, "C11–C14": 1.54, "C14–C17": 1.53, "C1–C20": 1.52, "C17–C20": 1.54}, "bader_charge_e": -0.26, "bader_charges_e": {"C1": -0.2, "C3": -0.19, "C5": 0.05, "C8": 0.05, "C11": 0.04, "C14": 0.04, "C17": 0.04, "C20": 0.05}, "work_function_eV": {"clean": 5.3, "with_it": 4.19}, "d_band_centre_of_the_bonded_atoms_when_clean_eV": -1.46, "largest_move_of_a_slab_atom_Å": 0.14, "wavenumbers_cm-1": "42 46 80 139 144 166 210 235 255 294 344 404 442 480 515 584 723 742 779 819 847 862 914 931 959 986 996 1031 1063 1081 1122 1134 1145 1185 1214 1226 1246 1271 1284 1298 1325 1329 1335 1346 1348 1379 1394 1405 1430 1430 1440 1445 2212 2298 2806 2815 2911 2916 2919 2924 2947 2951 2957 2961 2970 2971", "poses_and_their_eV_above_it_on_the_structures_mesh": [["C to 2 Ru (×2); H to 1 Ru (×2)", 0.0], ["C to 2 Ru (×2); H to 1 Ru (×2)", 0.07], ["C to 2 Ru (×2); H to 1 Ru (×2)", 0.14], ["C to 1 Ru; C to 2 Ru; H to 1 Ru", 0.23]], "structure_Å": "C1 0.00 0.00 1.91; H2 -0.75 0.89 1.89; C3 -0.71 -1.27 1.94; H4 -1.86 -1.11 1.93; C5 -0.41 -2.40 2.90; H6 -0.78 -3.35 2.47; H7 0.68 -2.53 2.99; C8 -1.05 -2.24 4.29; H9 -0.97 -3.22 4.80; H10 -2.13 -2.04 4.17; C11 -0.43 -1.17 5.21; H12 -0.85 -1.33 6.22; H13 0.65 -1.35 5.30; C14 -0.69 0.30 4.80; H15 -1.56 0.35 4.13; H16 -0.98 0.88 5.69; C17 0.50 1.03 4.16; H18 1.31 1.13 4.90; H19 0.19 2.05 3.89; C20 1.08 0.35 2.91; H21 1.64 -0.57 3.17; H22 1.84 1.03 2.46; Ru(s) 0.49 -1.14 0.12; Ru(s) -0.80 1.20 0.02; Ru(s) -2.18 -1.20 0.02"}, "run_times": ["a search for a fragment's poses with the learned potential PET-MAD (86 atoms): 783 s on 16 vCPUs (Intel Xeon).", "relaxations with a learned potential, and not DFT (86 atoms): 24 s on one shared H100.", "rev-vdW-DF2 relaxation of a slab, 6 runs (64 to 86 atoms): 29 to 523 s each on 16 vCPUs (AMD EPYC, Intel Xeon).", "rev-vdW-DF2 single point on a slab, with a search for lower electronic states, 3 runs (64 to 86 atoms): 18 to 429 s each on 16 vCPUs (AMD EPYC, Intel Xeon).", "r²SCAN+rVV10 single point on a slab, with a search for lower electronic states, 2 runs (64 to 86 atoms): 115 to 197 s each on 16 vCPUs (AMD EPYC).", "optB88-vdW single point on a slab, with a search for lower electronic states, 2 runs (64 to 86 atoms): 35 to 111 s each on 16 vCPUs (AMD EPYC).", "RPBE single point on a slab, with a search for lower electronic states, 2 runs (64 to 86 atoms): 31 to 49 s each on 16 vCPUs (AMD EPYC, Intel Xeon).", "rev-vdW-DF2 force constants of an adsorbate by finite differences in the DFT code, 4 runs (86 atoms): 435 to 1,464 s each on 16 vCPUs (AMD EPYC, Intel Xeon)."]}